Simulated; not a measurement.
{"formula": "Cs3Np2O7", "space_group": "P2_1/m", "property": "relaxed structure and formation energy", "method": {"name": "r²SCAN", "program": "dft", "known_error": "On compounds of Pa to Cm in our tests, with or without rVV10, it missed over 50 measured formation enthalpies by 0.07 to 0.08 eV per atom and 147 volumes by 2.2% on average."}, "notes": ["A learned potential took the relaxation's first steps, and DFT finished it. No distortion of lower symmetry was looked for, except any that an order of spins or orbitals brings, so the crystal may be unstable against one.", "In our tests the cohesive energies of Th to Cm missed by up to 1 eV per atom.", "A label such as Cs1 counts that element's sites, in the structure's order.", "The formation energy is relative to bcc Cs, α-Np and O₂ molecules.", "A partly filled 5f shell has several states in r²SCAN, and a calculation can end in one that is up to 0.1 eV per atom above the lowest, with another gap and another ranking of the magnetic orders. An order of the 5f electrons can distort a crystal far more here than it really does: in our tests it strained a cubic one by 3.5%.", "The moments on neptunium are the spins alone, without the orbital moment, which opposes the spin and is usually as large or larger. The real moments on neptunium, and their order, may be quite different, or they may vanish.", "Neptunium has no stable isotope, so this crystal is radioactive.", "r²SCAN can choose the wrong magnetic order, or give one to a crystal that really has none."], "structure": {"cell": {"a": 6.208, "b": 6.214, "c": 12.361, "beta": 104.38}, "sites": [["Cs", "2e", 0.0578, 0.25, 0.1166], ["Cs", "2e", 0.2501, 0.25, 0.4998], ["Cs", "2e", 0.4413, 0.25, 0.8814], ["Np", "2e", 0.6578, 0.25, 0.317], ["Np", "2e", 0.8453, 0.25, 0.6891], ["O", "2e", 0.5773, 0.25, 0.1593], ["O", "2e", 0.7417, 0.25, 0.4806], ["O", "2e", 0.9281, 0.25, 0.8537], ["O", "4f", 0.0793, 0.0155, 0.6866], ["O", "4f", 0.3909, 0.5156, 0.3129]], "relaxed_in": "r²SCAN", "before_relaxation": {"source": "a calculated one from the Alexandria database", "space_group": "I4/mmm", "cell": {"a": 4.384, "c": 24.203}, "sites": [["Cs", "2a", 0, 0, 0], ["Cs", "4e", 0, 0, 0.1894], ["Np", "4e", 0, 0, 0.4098], ["O", "2b", 0, 0, 0.5], ["O", "4e", 0, 0, 0.3293], ["O", "8g", 0, 0.5, 0.0915]]}}, "values": {"formation_energy_eV_per_atom": -2.771, "cohesive_energy_eV_per_atom": 5.33, "band_gap_eV": 1.2, "gap_is_direct": false, "least_direct_gap_eV": 1.28, "density_g_per_cm3": 7.08, "volume_Å3_per_atom": 19.25, "magnetic_order": "antiferromagnetic", "kind_of_order_is_decided_in_this_method": true, "net_moment_μB_per_formula_unit": 0.0, "dimensions_of_bonding": 3, "is_polar": false, "nearest_neighbours_Å": {"Np–O": 1.89, "Cs–O": 3.11}, "neighbours": {"Cs1 and Cs3": "9 O at 3.12 to 3.33 Å", "Cs2": "12 O at 3.11 to 3.14 Å [CsO₁₂ cuboctahedron]", "Np1": "6 O (1 at 1.89, 1 at 1.96 and 4 at 2.33 Å, the nearest two 180° apart) [NpO₆ octahedron, uneven bonds]", "Np2": "6 O (1 at 1.97, 4 at 2.06 and 1 at 2.50 Å) [NpO₆ octahedron, uneven bonds]", "O1 and O3": "1 Np at 1.89 to 1.97 Å and 5 Cs at 3.12 to 3.33 Å", "O2, O4 and O5": "2 Np (1 at 1.96 to 2.06 and 1 at 2.33 to 2.50 Å) (179 to 180° apart) and 4 Cs at 3.11 to 3.22 Å"}, "shortest_distances_of_other_pairs_Å": {"Cs–Np": 3.79}}, "notes_on_the_results": {"notes": ["The crystal's structure is within 0.1 Å of space group Cmcm.", "The crystal's relaxation began in space group I4/mmm with 12 atoms in the primitive cell, and didn't keep that symmetry.", "Through its 6 O, each Np shares corners with 5 Np (Np–O–Np 179 to 180°). That count leaves out Cs.", "No energy above the hull was calculated in this method.", "The band gap is indirect, from the zone-boundary point k = (0.5, 0.5, 0) to the zone-boundary point k = (0, 0, 0.5). The least direct gap lies at the zone-boundary point k = (0.5, 0.5, 0). r²SCAN puts the filled 5f levels of neptunium too high and the empty ones too low, so the real gap may be much wider than r²SCAN's, as it was by 1.5 to 2 eV in our tests of three dioxides. Here k is in the reciprocal axes of the conventional cell.", "The f electrons can settle in several states here, and a plain start needn't reach the lowest. So after a first relaxation and search of the magnetic orders, the DFT code searched for it, on coarse settings and with no symmetry imposed. The r²SCAN structure and order were then found again, starting from that search's orbitals, which may have less symmetry than the structure that is given. A lower state may still exist, as in a larger cell. Each search of the orbitals was also tried with a negligible U, of 10⁻⁶ eV, which can change where it ends. The crystal isn't compared with competing phases, since their orbitals weren't searched in that way. The ground state wasn't run with spin–orbit coupling, since such a run can't be started from chosen orbitals here."]}, "run_times": {"relaxation_and_ground_state": ["The learned potential PET-OMat, first guess at the structure, which DFT may not use (12 atoms): 13 s on 4 vCPUs (AMD EPYC).", "r²SCAN single point, 43 runs: from 18 s (12 atoms, 100 k-points, light settings) to 17 min (24 atoms, 48 k-points, spin-polarised) on 4 vCPUs (Intel Xeon), summing to 3.6 h.", "r²SCAN single point, 22 runs (spin-polarised): from 18 s (12 atoms, 49 k-points) to 3.9 min (24 atoms, 64 k-points, light settings) on 16 vCPUs (Intel Xeon), summing to 34 min.", "r²SCAN relaxation, 11 runs (spin-polarised): from 55 s (12 atoms, 243 k-points, 7 steps) to 20 min (24 atoms, 90 k-points, 2 steps) on 16 vCPUs (Intel Xeon), summing to 57 min.", "r²SCAN relaxation (24 atoms, 24 k-points, spin-polarised, 11 steps): 23 min on 4 vCPUs (Intel Xeon).", "r²SCAN search for the lowest filling of the orbitals, 6 runs (24 atoms, 9 k-points, spin-polarised, light settings): 4.0 to 15 min each on 4 vCPUs (Intel Xeon), summing to 42 min.", "r²SCAN single point with band energies, 2 runs (24 atoms, 90 k-points, spin-polarised): 5.8 min (bands at 108 k-points) and 11 min (bands at 46 k-points) on 16 vCPUs (Intel Xeon).", "Together these used 47 vCPU-hours."]}}